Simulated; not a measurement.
{"series": "Core levels of the products of the adsorption of the hydrides of Si, P, S and Cl on hydroxylated hexagonal La₂O₃(0001), with 10.0 OH per nm²", "what_changes": "the element", "about": "These values are gathered from the members' own records, and the series may have further members that aren't given here. A pair of members is compared in the methods that have both. The methods disagree on it if two put it in opposite orders, each by more than any stated margin, and it's otherwise too close to tell if one is within that margin. Signs are counted likewise. A percentage is null where the mean size is within the margin. Agreement between methods doesn't show that they're right.", "quantities": [{"quantity": "shift of the named atom's line from the free molecule's, in eV", "methods_and_checks": ["Plane-wave PAW DFT in VASP 6.6.1, as the difference of total energies with and without a core hole, corrected on a surface for the hole's periodic images. Each functional takes the same structure, which r²SCAN+rVV10 in our DFT code relaxed, mostly from a learned potential's proposal. Each element's binding energies are tied to one measured line, so the functionals' agreement on their size shows little, and it's their changes between members that test them. The runs have a frozen core, and on our test molecules r²SCAN's 2p shifts of Al, Si, P and S were on average 6 to 7% larger than all-electron PySCF's, by up to 0.6 eV, and some metals' were off by as large a share or more. A small shift whose initial- and final-state parts nearly cancel can be off by a larger one. A member with unlike atoms of an element gives the sort that its note names. Unless the quantity names an element, that atom can be of another element from one member to the next, as the one that binds comes first. Outside metals each face has its own zero, its vacuum level, so a change of binding energy between faces includes that of their potentials, and spectra wouldn't show it as it stands. Members can differ in their site and coverage, and their own records have the known errors."], "members": [{"member": "H2S", "note": "2p3/2 of S in SH, bonded to H, and to La of the surface; counted from free H2S's S bonded to 2 H; its own record has a doubt; its sort is unchecked against measurements. Its energy was slow to settle, as La₂O₃'s is without a hole too.", "r²SCAN": -5.41, "HSE06": -5.45, "PBEsol": -5.23}, {"member": "HCl", "note": "2p3/2 of Cl, bonded to 2 La of the surface; counted from free HCl's Cl bonded to H; its own record has a doubt; its sort is unchecked against measurements. Its energy was slow to settle, as La₂O₃'s is without a hole too.", "r²SCAN": -5.68, "HSE06": -5.71, "PBEsol": -5.6}], "agreement": {"margin": 0.1, "all methods": {"on_each_member's_sign": {"agree": 2, "disagree": 0}, "on_each_pair's_order": {"agree": 1, "disagree": 0}}, "HSE06 against r²SCAN": {"on_each_member's_sign": {"agree": 2, "disagree": 0}, "on_each_pair's_order": {"agree": 1, "disagree": 0}, "mean_difference": -0.035, "mean_absolute_difference_as_percent_of_the_mean_size": 0.6, "mean_absolute_difference_in_changes_between_members_as_percent_of_their_mean_size": 3.7}, "PBEsol against r²SCAN": {"on_each_member's_sign": {"agree": 2, "disagree": 0}, "on_each_pair's_order": {"agree": 1, "disagree": 0}, "mean_difference": 0.13, "mean_absolute_difference_as_percent_of_the_mean_size": 2.3, "mean_absolute_difference_in_changes_between_members_as_percent_of_their_mean_size": 37.0}}}, {"quantity": "shift from the substrate's own line, of a surface atom that the species has changed, in eV", "methods_and_checks": ["Plane-wave PAW DFT in VASP 6.6.1, as the difference of total energies with and without a core hole, corrected on a surface for the hole's periodic images. Each functional takes the same structure, which r²SCAN+rVV10 in our DFT code relaxed, mostly from a learned potential's proposal. Each element's binding energies are tied to one measured line, so the functionals' agreement on their size shows little, and it's their changes between members that test them. The runs have a frozen core, and on our test molecules r²SCAN's 2p shifts of Al, Si, P and S were on average 6 to 7% larger than all-electron PySCF's, by up to 0.6 eV, and some metals' were off by as large a share or more. A small shift whose initial- and final-state parts nearly cancel can be off by a larger one. A member with unlike atoms of an element gives the sort that its note names. Unless the quantity names an element, that atom can be of another element from one member to the next, as the one that binds comes first. Outside metals each face has its own zero, its vacuum level, so a change of binding energy between faces includes that of their potentials, and spectra wouldn't show it as it stands. Members can differ in their site and coverage, and their own records have the known errors."], "members": [{"member": "H2S", "note": "1s of surface O bonded to H and 2 La; its own record has a doubt; its sort is unchecked against measurements. Its energy was slow to settle, as La₂O₃'s is without a hole too.", "r²SCAN": 1.51, "HSE06": 1.51, "PBEsol": 1.33}, {"member": "HCl", "note": "1s of surface O bonded to 2 H and 2 La; its own record has a doubt; its sort is unchecked against measurements. Its energy was slow to settle, as La₂O₃'s is without a hole too.", "r²SCAN": 4.08, "HSE06": 4.16, "PBEsol": 3.72}], "agreement": {"margin": 0.1, "all methods": {"on_each_member's_sign": {"agree": 2, "disagree": 0}, "on_each_pair's_order": {"agree": 1, "disagree": 0}}, "HSE06 against r²SCAN": {"on_each_member's_sign": {"agree": 2, "disagree": 0}, "on_each_pair's_order": {"agree": 1, "disagree": 0}, "mean_difference": 0.04, "mean_absolute_difference_as_percent_of_the_mean_size": 1.4, "mean_absolute_difference_in_changes_between_members_as_percent_of_their_mean_size": 3.1}, "PBEsol against r²SCAN": {"on_each_member's_sign": {"agree": 2, "disagree": 0}, "on_each_pair's_order": {"agree": 1, "disagree": 0}, "mean_difference": -0.27, "mean_absolute_difference_as_percent_of_the_mean_size": 9.7, "mean_absolute_difference_in_changes_between_members_as_percent_of_their_mean_size": 7.0}}}]}